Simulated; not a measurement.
{"formula": "In2AsP", "space_group": "P-4m2", "property": "point defect", "of": {"defect": "Cr on In's site"}, "method": {"name": "r²SCAN+rVV10 supercell at one k-point, searched from several starting structures in PBEsol, corrected for its size, and set against HSE06's band edges", "program": "VASP 6.6.1, with our DFT code for the band edges and the permittivity, and pydefect 0.10.1 for the correction", "known_error": "Twenty-nine levels of Ti to Cu, nearly all in tetrahedral semiconductors, were 0.2 eV from measured ones on average, but both in gaps of over 3.5 eV were 0.8 too high; formation energies were 0.5 eV off for Schottky and Frenkel pairs, nearly all in halides, and a like calculation of neutral oxygen vacancies was 0.8 eV off."}, "notes": ["Charges from +3 to −3 were calculated, in a supercell of 48 atoms whose images lie 11.2 Å apart. There, at one mean-value k-point, away from Γ, VASP relaxed 38 defect structures with PBEsol, and then, with r²SCAN+rVV10, the best at each charge that the defect held. A relaxation stops, often at its first step in the second functional, once it is predicted to gain under 4 meV more in the first or 8 meV in the second, and that gain is counted. One that runs out of steps may have up to 50 meV left. The size correction (after Kumagai and Oba) uses a static permittivity of 13.9 to 14.0 by axis.", "Only the nearest neighbours are listed, so longer bonds may be left out."], "caution": "Some of these results are doubtful; see the notes after them.", "structure": {"cell": {"a": 4.231, "c": 5.98}, "sites": [["In", "2g", 0, 0.5, 0.2578], ["As", "1a", 0, 0, 0], ["P", "1c", 0.5, 0.5, 0.5]], "relaxed_in": "r²SCAN+rVV10", "starting_structure": "a calculated one from the Materials Project"}, "values": {"host_band_gap_eV": 0.88, "stable_charges": [1, 0], "transition_levels": [{"charges": "+1/0", "above_valence_band_eV": 0.23, "below_conduction_band_eV": 0.66}], "formation_energy_with_fermi_level_at_valence_band_top_eV": {"+1": 1.31, "0": 1.54, "-1": 2.46, "-2": 4.02}, "formation_energy_with_fermi_level_in_mid_gap_eV": 1.54, "growth_for_these_energies": {"favours_the_defect": "most", "chemical_potentials_from_elements_at_0_K_eV": {"Cr": -0.46, "In": 0.0}, "in_equilibrium_with": ["solid InAs from the Materials Project", "solid CrP from the Materials Project"]}, "unpaired_electrons": {"+1": 2, "0": 3}, "capture_of_a_carrier": {"charge_before": 1, "captures": "electron", "zero_phonon_line_eV": 0.66, "relaxation_energy_eV": 0.22, "mean_phonon_energy_meV": 28, "huang_rhys_factor": 8.1, "classical_barrier_to_nonradiative_capture_eV": 0.21, "emission_peak_if_radiative_eV": 0.44, "emission_width_at_300_K_eV": 0.26}}, "ground_state": {"method": "r²SCAN+rVV10", "program": "our DFT code", "energy_above_hull_meV_per_atom": 5, "magnetic_order": "none"}, "notes_on_the_results": {"notes": ["Aligned by the mean electrostatic potential, HSE06's valence-band top lies 0.18 eV below r²SCAN+rVV10's, and its conduction-band bottom 0.14 eV above r²SCAN+rVV10's, whose gap is 0.56 eV with the supercell's settings. Unless it is said below, a deep level stays put while those edges move, so its depth changes by that edge's shift.", "No negative state was found to be stable in the gap (though the crossing (0/−1) lies only 0.04 eV inside the conduction band).", "At a charge of +1, with two unpaired electrons and 80% of the atoms' spin on one Cr, it has 2 P at 2.33 Å and 2 As at 2.42 Å, where In had 2 P at 2.56 Å and 2 As at 2.62 Å. At a charge of 0, with three unpaired electrons and 86% of the atoms' spin on one Cr, it has 2 P at 2.37 Å and 2 As at 2.47 Å, where In had 2 P at 2.56 Å and 2 As at 2.62 Å.", "These energies put the crystal 5 meV per atom above its competing phases of other formulas, which is within the functional's error, so it is taken as level with them, which narrows the chemical potentials' range or fixes them.", "At a charge of +1 the defect can capture an electron from the conduction-band bottom, which frees 0.66 eV. The atoms then move, by 3.0 amu^½ Å in mass-weighted distance, and give 0.22 eV to phonons, so the emission peaks at 0.44 eV. Of that relaxation, 0.03 eV is the correction for the cell's size, mostly for the ions' polarisation beyond it. The motion and its forces are only those within the cell. By the forces that set off that motion, the phonons' mean energy is 28 meV, and so the Huang–Rhys factor is 8.1. That makes the band 0.18 eV wide at half its height in the cold, and 0.26 eV at 300 K. The two states' parabolas cross 0.21 eV up, which is the classical barrier to capture without light. Any error in HSE06's gap passes into these energies. Stiff modes rule the phonons' mean energy, so the Huang–Rhys factor is a lower bound. This isn't the light of a transition within Cr's own d or f shells, which wasn't calculated. In our tests in GaN, this method's emission peaks were 0.15 to 0.9 eV too low.", "At a charge of +1 at least one starting structure didn't settle, or rearranged the whole cell, and is left out. Where Cr has a partly filled d or f shell, its levels are less sure, since r²SCAN misplaces such a shell.", "With the Fermi level at the valence-band top, the formation energy is 3.12 eV at a charge of +3. By these runs that charge is never stable, and in a larger cell the defect may not keep it.", "Another form of this crystal is 3 meV per atom lower, so this one may be unstable to a distortion that this supercell can't hold.", "The remaining notes are on the crystal's structure and ground state.", "At its size, the gap in r²SCAN+rVV10 is typically 20 to 40% too narrow, by our tests, and can be under half the real one."]}, "run_times": {"this_property": ["Our DFT code, r²SCAN single point, 2 runs (4 atoms): 4 s (96 k-points) and 6 s (392 k-points) on 4 vCPUs (AMD EPYC).", "Our DFT code, r²SCAN single point with band energies, 3 runs (4 atoms): from 6 s (216 k-points, bands at 3 k-points) to 10 s (216 k-points, bands at 123 k-points) on 4 vCPUs (AMD EPYC), summing to 22 s.", "Our DFT code, HSE06 single point (4 atoms, 245 k-points): 21 s on 16 vCPUs (AMD EPYC).", "Our DFT code, r²SCAN DFPT Γ-point phonons, permittivity and Born charges with their ground state (4 atoms, 392 k-points, further k-points of its own for the field's response): 32 s on 16 vCPUs (AMD EPYC).", "pydefect, finite-size charge corrections, 39 runs: 2 to 3 s each on 4 vCPUs (AMD EPYC), summing to 92 s.", "Its runs, timed or not, include those on the perfect crystal, and any on an element, but not those behind its hull of competing phases."]}}